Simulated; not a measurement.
{"formula": "Hf6C3O2N", "space_group": "C2/m", "property": "orbital make-up of the electronic states", "method": {"name": "r²SCAN, with Löwdin's projections of the states", "program": "our DFT code", "known_error": "In our tests on 61 crystals, our DFT code and VASP agreed within 0.05 eV on a centre and 1 point on a share nine times in ten, but another choice of orbitals often changes a share by 10 to 60% of itself, and typically moves a centre by 0.1 eV, or by 0.3 for an early metal's d and 0.7 for a metal's p."}, "notes": ["Our DFT code projects the states on free atoms' orbitals, made orthogonal by Löwdin's method, and our own script averages over energy, so counts and shares are approximate.", "A shell's centre is the mean energy of the middle 80% of its filled states, over all its element's atoms, and its marks are the means around their 10% and 90% points. Its count includes its share of the bonds, so a formally empty shell has one too.", "What a shell has below the lowest energy that is counted, as in the 2s bands of N, O and F, is left out, so its count can be short.", "Energies are from the Fermi level, and states are counted down to −12 eV. A shell may have gaps between its marks, so its centre is a mean and needn't be a level. Weight in a distant band can pull a mark far out, and the centre too.", "Densities of states are of both spins, and are converged to about 5%, except beside narrow peaks and in dips. Those at the Fermi level are averaged over about 0.1 eV, so beside a steep edge they take in its tail.", "The rest of the states lies in shells that aren't named, such as most elements' outer s, or in no orbital, as between the atoms. Most metals' empty p shells aren't projected on, so their neighbours' counts and shares take in part of that weight.", "These states are calculated without spin–orbit coupling, which would split Hf 5d."], "values": {"filled_shells": {"Hf 5d": {"electrons_per_atom": 2.6, "centre_eV": -4.37, "lower_mark_eV": -9.0, "upper_mark_eV": -0.7}, "C 2p": {"electrons_per_atom": 3.4, "centre_eV": -4.21, "lower_mark_eV": -6.0, "upper_mark_eV": -3.0}, "O 2p": {"electrons_per_atom": 4.9, "centre_eV": -7.07, "lower_mark_eV": -8.0, "upper_mark_eV": -4.7}, "N 2p": {"electrons_per_atom": 4.1, "centre_eV": -5.48, "lower_mark_eV": -6.8, "upper_mark_eV": -3.5}}, "states_at_the_fermi_level_per_eV_per_atom": 0.23, "mean_states_per_eV_per_atom_in_ranges_from_the_fermi_level": {"−1.5 to 0 eV": 0.21, "−0.3 to 0 eV": 0.23, "0 to 0.3 eV": 0.23, "0 to 1.5 eV": 0.31}, "shares_at_the_fermi_level_percent": {"Hf 5d": 82, "C 2p": 6, "O 2p": 6, "N 2p": 3, "the rest": 4}, "states_at_the_fermi_level_per_eV_per_atom_of_its_element": {"Hf 5d": 0.37, "C 2p": 0.058, "O 2p": 0.076, "N 2p": 0.08}}, "structure": {"cell": {"a": 5.62, "b": 9.741, "c": 5.648, "beta": 109.44}, "sites": [["Hf", "4i", 0.2655, 0, 0.7623], ["Hf", "8j", 0.2498, 0.1613, 0.2322], ["C", "2a", 0, 0, 0], ["C", "4g", 0, 0.3324, 0], ["O", "4h", 0, 0.1665, 0.5], ["N", "2d", 0, 0.5, 0.5]], "relaxed_in": "r²SCAN", "starting_structure": "a calculated one from the Alexandria database"}, "ground_state": {"method": "r²SCAN", "program": "our DFT code", "energy_above_hull_meV_per_atom": 70, "magnetic_order": "none"}, "notes_on_the_results": {"notes": ["Within 1.5 eV of the Fermi level the density of states, per eV and atom and averaged over about 0.1 eV, is highest (0.40) at +1.05 eV. Within 1.5 eV of the Fermi level it is lowest (0.14) at the lower end of that range."]}, "run_times": {"this_property": ["Our DFT code, r²SCAN single point with density of states (12 atoms, 448 k-points, 2,548-point k-mesh for the density of states): 95 s on 16 vCPUs (Intel Xeon)."]}}